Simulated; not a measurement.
{"formula": "Ag2Cr3NbS8", "space_group": "P1", "property": "magnetic ground state among collinear orders", "method": {"name": "r²SCAN", "program": "dft", "known_error": "On insulators without a U in our tests, it told rightly whether a magnet has a net moment or is an antiferromagnet in 124 of 135, missed measured ordered moments by 0.4 μB on average, and gave an order to 9 of 22 that really have none. Its competing phases and elements may have used any of our builds. Put on one zero, their energies agreed within 0.13 meV per atom in nine of ten, but about one magnetic run in fifty ended in another state."}, "notes": ["The moments are spins alone, and a site's is that within a sphere whose radius is about 0.4 of its atom's shortest bond.", "A label such as Cr1 counts that element's sites, in the structure's order."], "caution": "Some of these results are doubtful; see the notes after them.", "structure": {"cell": {"a": 6.048, "b": 6.917, "c": 14.609, "alpha": 102, "beta": 102.31, "gamma": 90.41}, "sites": [["Ag", "1a", 0, 0, 0], ["Ag", "1a", 0.0779, 0.6105, 0.5046], ["Ag", "1a", 0.2553, 0.3705, 0.0052], ["Ag", "1a", 0.8432, 0.9842, 0.5005], ["Cr", "1a", 0.1596, 0.5702, 0.7532], ["Cr", "1a", 0.1603, 0.082, 0.7509], ["Cr", "1a", 0.2047, 0.4287, 0.2525], ["Cr", "1a", 0.6616, 0.8172, 0.748], ["Cr", "1a", 0.6956, 0.1663, 0.2512], ["Cr", "1a", 0.7069, 0.6799, 0.2496], ["Nb", "1a", 0.2539, 0.907, 0.2554], ["Nb", "1a", 0.6151, 0.3448, 0.7543], ["S", "1a", 0.0388, 0.3667, 0.8481], ["S", "1a", 0.0418, 0.866, 0.8415], ["S", "1a", 0.2627, 0.2835, 0.6455], ["S", "1a", 0.2768, 0.7841, 0.6601], ["S", "1a", 0.4226, 0.2224, 0.351], ["S", "1a", 0.4391, 0.7149, 0.3588], ["S", "1a", 0.4885, 0.3845, 0.1604], ["S", "1a", 0.4897, 0.875, 0.1448], ["S", "1a", 0.5394, 0.6295, 0.8572], ["S", "1a", 0.5449, 0.1106, 0.8479], ["S", "1a", 0.779, 0.033, 0.6587], ["S", "1a", 0.7833, 0.5274, 0.6548], ["S", "1a", 0.9112, 0.4648, 0.3414], ["S", "1a", 0.9229, 0.9673, 0.3462], ["S", "1a", 0.9866, 0.6343, 0.1548], ["S", "1a", 0.9884, 0.1361, 0.162]], "relaxed_in": "r²SCAN", "starting_structure": "a calculated one from the Alexandria database"}, "values": {"magnetic_order": "antiferromagnetic", "kind_of_order_is_decided_in_this_method": true, "net_moment_μB_per_formula_unit": 0.0, "site_moments_μB": {"Cr1": [2.67, -2.67], "Cr2": [2.69, -2.69], "Cr3": [2.71, -2.71], "Cr4": [2.69, -2.69], "Cr5": [2.67, -2.67], "Cr6": [2.67, -2.67], "S2": [0.07, -0.07], "S4": [0.06, -0.06], "S5": [0.04, -0.04], "S7": [0.06, -0.06], "S10": [0.04, -0.04], "S11": [0.05, -0.05], "S12": [0.05, -0.05], "S13": [0.07, -0.07], "S15": [0.05, -0.05], "S16": [0.04, -0.04]}, "list_of_orders": [{"order": "the ground state's order (spins opposed in all of the Cr5–Cr6 pairs at 3.43 Å, all of the Cr3–Cr4 pairs at 7.11 Å and all of the Cr2–Cr3 pairs at 7.16 Å)", "energy_meV_per_magnetic_atom": -1.9}, {"order": "spins opposed in all of the Cr5–Cr6 pairs at 3.43 Å, all of the Cr3–Cr4 pairs at 7.11 Å and none of the Cr2–Cr3 pairs at 7.16 Å", "energy_meV_per_magnetic_atom": -1.9}, {"order": "spins opposed in all of the Cr5–Cr6 pairs at 3.43 Å, none of the Cr3–Cr4 pairs at 7.11 Å and all of the Cr2–Cr3 pairs at 7.16 Å", "energy_meV_per_magnetic_atom": -1.6}, {"order": "parallel spins", "energy_meV_per_magnetic_atom": 0}]}, "ground_state": {"method": "r²SCAN", "program": "dft", "energy_above_hull_meV_per_atom": 19}, "notes_on_the_results": {"notes": ["By their coarse meshes of k-points, the list's energies can be several meV off.", "Another structure of this formula, one from the Materials Project in space group C2, lies 7 meV per atom below the crystal.", "Spins are opposed in all of the Cr5–Cr6 pairs at 3.36 Å and in all of the Cr1–Cr2 pairs at 3.37 Å.", "This is the lowest state found from 48 collinear starts. The list's distances and energies, per Cr, are from rougher runs with fewer k-points, on the structure relaxed from parallel spins. With the two compared states relaxed and with the full k-points, this state lies 5.3 meV per Cr below parallel spins. The list leaves out further states, from −1.4 up.", "Without a U, the gap in r²SCAN of a compound with moments on an open d shell can be several times too narrow."]}}